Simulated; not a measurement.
{"formula": "YPtAl2", "space_group": "Cmcm", "property": "surface energy and work function", "of": {"face": "(0 1 0)", "termination": "Y, with 2 Al at 0.84 Å beneath it as cut"}, "method": {"name": "r²SCAN on a slab", "program": "dft", "known_error": "In our r²SCAN tests, work functions were 0.2 eV too low on average and up to 0.7 (37 faces of 16 crystals), and five elements' mean surface energies within 21% of measurement; compounds' are untested."}, "notes": ["The surface stress is rough: in our test on one face of a metal, it went from 0.8 to 1.9 N/m with the mesh and the thickness.", "The cut breaks 27.2 Y–Al (3.38 Å), 6.8 Al–Al (3.19 Å), 6.8 Y–Pt (2.91 Å) and 6.8 Y–Y (3.75 Å) bonds per nm², for the two new faces together.", "The slab is bare and stoichiometric. A learned potential (PET-OMat) chose its cut and starting positions, from which r²SCAN relaxed it. A reconstruction may have been missed, and no other thickness was tried.", "The values leave out spin–orbit coupling."], "values": {"surface_energy_J_per_m2": 1.46, "work_function_eV": 2.9, "tensile_surface_stress_averaged_over_directions_N_per_m": 0.7, "outer_atoms_move_out_from_slab_middle_A": {"Y": -0.13}}, "structure": {"cell": {"a": 4.228, "b": 10.358, "c": 6.949}, "sites": [["Y", "4c", 0, 0.0683, 0.25], ["Pt", "4c", 0, 0.7874, 0.25], ["Al", "8f", 0, 0.3506, 0.0544]], "relaxed_in": "r²SCAN", "starting_structure": "a calculated one from the Alexandria database", "slab": {"atoms": 24, "thickness_A": 15.5, "surface_cell": {"a": 4.23, "b": 6.95, "gamma": 90.0}}}, "ground_state": {"method": "r²SCAN", "program": "dft", "energy_above_hull_meV_per_atom": 0, "magnetic_order": "none"}, "run_times": {"this_property": ["The learned potential PET-OMat, first guess at the structure, which DFT may not use (8 atoms): 9 s on 4 vCPUs (Intel Xeon).", "The learned potential PET-OMat, screening and relaxations of candidate slabs, 3 runs (at most 112 atoms): from 22 s (1 face) to 1.7 min (14 faces) on 16 vCPUs, summing to 2.5 min.", "r²SCAN relaxation in a fixed cell, 3 runs (cell with vacuum): from 18 s (16 atoms, 81 k-points, 4 steps) to 69 s (24 atoms, 54 k-points, 6 steps) on 16 vCPUs, summing to 2.0 min.", "r²SCAN single point, 6 runs: from 14 s (8 atoms, 1,690 k-points) to 85 s (40 atoms, 48 k-points, cell with vacuum) on 16 vCPUs, summing to 3.7 min.", "Together these used 2.2 vCPU-hours.", "These runs were for 3 cuts of its faces together."]}}